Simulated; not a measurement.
{"formula": "ScTe3", "space_group": "P2_1/m", "property": "Bader charges", "method": {"name": "r²SCAN+rVV10, with Bader's analysis of the density", "program": "our DFT code", "known_error": "In our tests on over 100 crystals, our DFT code's and VASP's mean charges of an element differed by 0.01 e in the median, and by about 0.3 e at most, in perchlorates, where our DFT code's match a calculation with all the electrons."}, "notes": ["Sites are numbered by element in the order of the structure's list, and are given only where an element's atoms differ by 0.05 e or more.", "A Bader charge is not an oxidation state: in a salt it's usually smaller, and in an alloy it also counts how the atoms share the space.", "Our own script averages the atoms' charges, and gives any maximum of the density on a bond between two like atoms of a non-metal or metalloid to those atoms.", "Electrons between the atoms, as in an electride, count as an atom's unless the density has a maximum there.", "The values leave out spin–orbit coupling."], "caution": "The crystal's structure or ground state is in some doubt; see the notes after the results.", "structure": {"cell": {"a": 5.986, "b": 3.756, "c": 10.731, "beta": 97.5}, "sites": [["Sc", "2e", 0.2166, 0.25, 0.3465], ["Te", "2e", 0.0683, 0.25, 0.8199], ["Te", "2e", 0.6233, 0.25, 0.8482], ["Te", "2e", 0.7303, 0.25, 0.4445]], "relaxed_in": "r²SCAN+rVV10", "starting_structure": "a calculated one from the Alexandria database"}, "values": {"mean_charges_e": {"Sc": 1.62, "Te": -0.54}, "charges_of_unlike_sites_e": {"Te1": -0.39, "Te2": -0.37, "Te3": -0.87}, "mean_basin_volumes_Å3": {"Sc": 11.7, "Te": 36.0}}, "ground_state": {"method": "r²SCAN+rVV10", "program": "our DFT code", "energy_above_hull_meV_per_atom": 99, "magnetic_order": "none"}, "notes_on_the_results": {"notes": ["The remaining notes are on the crystal's structure and ground state.", "Another structure of this formula, one built by analogy with a form of LuTe₃, in space group Cmcm, lies 10 meV per atom below the crystal."]}, "run_times": {"this_property": ["Our DFT code, r²SCAN+rVV10 single point with Bader charges (8 atoms, 396 k-points): 13 s on 16 vCPUs (AMD EPYC)."]}}